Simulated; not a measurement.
{"reaction": "[Mn(H₂O)₆]²⁺ + C₅H₇O₂⁻ ⇌ [Mn(C₅H₇O₂)(H₂O)₄]⁺ + 2 H₂O", "what": "Binding of C₅H₇O₂⁻, to give Mn(II) with 1 × acetylacetonate, at a net charge of +1", "ligand": {"name": "acetylacetonate", "as_a_neutral_molecule": "C₅H₈O₂", "SMILES_without_its_movable_protons,_and_with_its_donors_numbered": "CC(=[O:1])[CH-:3]C(C)=[O:2]"}, "about": "An equilibrium in water at 25 °C and infinite dilution, of the sort that decides what wet etches, cleans and polishes dissolve and keep in solution. A complex here has one central atom, and is given in its lowest form found, with whatever number of bound waters that has. Ions and ligands are crossed to fill series, so many of these species would really precipitate, polymerise or react further, or form too slowly to be seen, and none of that is considered.", "series": ["Binding of C₅H₇O₂⁻, to give M(II) with 1 × acetylacetonate, at a net charge of +1", "Binding of L, with a charge of −1, to give Mn(II) with 1 × L, at a net charge of +1", "Binding of C₅H₇O₂⁻, to give Mn(II) with n × acetylacetonate, at a net charge of +2 − n"], "method": {"solvent": "There are two models of the water, both inside a continuum. The fuller one gives each solute 12 explicit outer waters, beyond any that are bound to its centre. The other has no outer waters. The continuum has no hydrogen bonds, and hydrates small or highly charged ions too weakly, so without outer waters a reaction that neutralises charge is often too favourable by many powers of ten.", "structures": "The learned potential OrbMol-v2, with a cheap continuum and corrections from DFT, searched the number of bound waters, the donors, the protons' places, the shape and the conformation. The lowest forms were then relaxed in B3LYP-D4 by PySCF, in C-PCM water with SMD's radii, with def2-SVP on H to F, def2-TZVP on heavier atoms (less the main groups' f functions), and diffuse functions on N, chalcogens and halogens. They were ranked by their free energy in ωB97M-V, the main method, less 8 kJ/mol for each bound water, which is our estimate of its gain from outer waters. The lowest was given outer waters, as were any close second and any likely form with one or two more bound waters, which may last only among outer ones. The lowest of those was then taken, by that method and the potential's vibrations, or by DFT's own where those were in doubt. It's used in every method. The model with no outer waters uses the form from which that cluster was begun, which needn't be its own lowest. Except under its clusters, a species is described below as it is with no outer waters.", "outer_waters": "The learned potential searched about 250 arrangements of the outer waters on that form, and B3LYP-D4 relaxed the whole of the likeliest cluster in which the solute keeps its protons and ligands. Its vibrations are from one-sided differences of DFT's forces, less the potential's estimate of their anharmonic error. A solute X has the chemical potential of X(H₂O)₁₂, less that of (H₂O)₁₂ at a twelfth of the liquid's concentration. One minimum so stands for the liquid's many arrangements. Bound waters may come off as it relaxes, which leaves more than 12 outer ones, and those further ones are subtracted at water's own chemical potential. The solute's conformation isn't searched again among the waters, so it may keep an inner hydrogen bond that they would really open. A free ligand, or an ion with only water's ligands, usually has the mean of two or three independent searches. Any CCSD(T) value with outer waters is ωB97M-V's, plus what CCSD(T) changes in the reaction without them, in which each proton is for this counted as H₃O⁺ less H₂O. There is none if a species has another form among the waters.", "free_energies": "All methods share the terms for nuclear motion: a rigid rotor with B3LYP-D4's unscaled harmonic vibrations, from differences of its forces, with Grimme's free-rotor entropy for modes under about 100 cm⁻¹. Small imaginary wavenumbers, which waters' nearly free turns often give, count as real. The terms include the spin's multiplicity and the symmetry number, which for a complex and its clusters is that of its donors on the nearest ideal polyhedron, halved if it's chiral and its ligand isn't. A linear complex has the whole molecule's, if that is larger. Other forms, conformers and orbital degeneracy aren't counted. Solutes are at 1 mol/L, and water is the pure liquid.", "energies": "Final energies are single points by PySCF, in the def2-TZVPD basis with density fitting, in SMD's continuum of water at 25 °C, with SMD18's radii for Br and I and at least 2 Å for each metal. Elements past Kr have def2's scalar-relativistic core potentials, and there is no other relativity, no spin–orbit coupling and no counterpoise correction. The second continuum is C-PCM, with 1.2 times the van der Waals radii (1.32 Å for H, and at least 2.4 Å for metals) and no surface tensions. The values in a vacuum are on the same structures. There most ions with two or more negative charges don't bind their last electrons, which only the basis holds in. Open shells are unrestricted. Several fillings of the centre's open shell were tried where its levels lie close.", "water": "With outer waters, a water molecule's chemical potential is the step from (H₂O)₁₂ to (H₂O)₁₃, by the means of about 16 searches of each. Without them, it's that of one molecule in the continuum, at 55.34 mol/L.", "properties": "Charges, spins and Wiberg's bond orders are of ωB97M-V's orbitals in SMD, in intrinsic atomic orbitals that are built on the free atoms' Hartree–Fock orbitals. The frontier levels are that calculation's too, where the lowest empty one is often a diffuse state, and the dipole is about the centre of mass.", "tests": "Of 464 species that were searched again with twice the starts, 13 came out over 14 kJ/mol lower with outer waters, which is 2.5 powers of ten in a constant, and 13 as much higher. The largest fall was 25 kJ/mol. Of 925 searches of outer waters on ions that had several, 1 ended over 25 kJ/mol above their middle one, or the lower of two. Such a stray is left out, but wouldn't be noticed in a complex with a ligand, which nearly always has only one. In 189 reactions with no outer waters, ωB97M-V/def2-QZVPPD was 2.9 kJ/mol from the main method on average (4.2% of their free energies' mean size). In 189 reactions with no outer waters, ωB97M-V by Psi4 was 0.9 kJ/mol from the main method on average (1.3% of their free energies' mean size).", "runs": "The runs below include those on rival forms, whose warnings needn't apply to the forms that are used."}, "results": [{"model": "with 12 outer waters", "equation": "[Mn(H₂O)₆]²⁺ + C₅H₇O₂⁻ ⇌ [Mn(C₅H₇O₂)(H₂O)₄]⁺ + 2 H₂O", "known_error": "Against 553 binding constants that were measured, or follow from measured constants, ωB97M-V's values with 12 outer waters were 2.5 powers of ten off on average (50% of their mean size), with a mean error of +1.8. The other methods' average misses were: PBE0-D3(BJ) 3.3, r²SCAN-D4 2.9, CCSD(T) 2.5 (on 131). Between like-charged cases that differ only in the ion or the ligand, the 2741 changes were off by 67% of their measured mean size, and 92% of the 1754 of a power of ten or more had the right sign. Within one oxidation state, the 2708 changes were off by 67% of their measured mean size, and 92% of the 1736 of a power of ten or more had the right sign. The check of ωB97M-V, whose marks were 2 powers of ten, 50% and 85%, was missed. For the 172 with a ligand that we class, like this one, as binding by two donors, the mean error was +2.3, with a standard deviation of 1.8. For the 137 with this case's charges, the mean error was +1.3, with a standard deviation of 2.0. For the 22 with this ion, the mean error was +1.9, with a standard deviation of 3.3. For the 27 with this ligand, the mean error was +2.8, with a standard deviation of 1.5.", "scatter": "Independent searches of one solute's outer waters scatter by about 6 kJ/mol, which here is a standard deviation of about 1.4 in the value.", "log₁₀ K of binding": {"ωB97M-V": 7.4, "PBE0-D3(BJ)": 8.0, "r²SCAN-D4": 8.2}, "agreement": "The 3 methods agree in sign, and span 0.8, or 11% of ωB97M-V's value. They share the structures and the model of the water, whose errors aren't in that spread."}, {"model": "with no outer waters", "equation": "[Mn(H₂O)₆]²⁺ + C₅H₇O₂⁻ ⇌ [Mn(C₅H₇O₂)(H₂O)₄]⁺ + 2 H₂O", "known_error": "Against 553 binding constants that were measured, or follow from measured constants, ωB97M-V's values with no outer waters were 9.3 powers of ten off on average (185% of their mean size), with a mean error of +9.3. The other methods' average misses were: PBE0-D3(BJ) 10.0, r²SCAN-D4 10.1, LC-ωPBE-D3(BJ) 10.4, CCSD(T) 9.1 (on 188). Between like-charged cases that differ only in the ion or the ligand, the 2741 changes were off by 121% of their measured mean size, and 93% of the 1754 of a power of ten or more had the right sign. Within one oxidation state, the 2708 changes were off by 120% of their measured mean size, and 93% of the 1736 of a power of ten or more had the right sign. The check of ωB97M-V, whose marks were 2 powers of ten, 50% and 85%, was missed. For the 172 with a ligand that we class, like this one, as binding by two donors, the mean error was +9.8, with a standard deviation of 4.6. For the 137 with this case's charges, the mean error was +7.7, with a standard deviation of 4.2. For the 22 with this ion, the mean error was +7.7, with a standard deviation of 5.3. For the 27 with this ligand, the mean error was +10.1, with a standard deviation of 3.0.", "log₁₀ K of binding": {"ωB97M-V": 13.4, "PBE0-D3(BJ)": 13.5, "r²SCAN-D4": 13.6, "LC-ωPBE-D3(BJ)": 14.0}, "agreement": "The 4 methods agree in sign, and span 0.6, or 4% of ωB97M-V's value. They share the structures and the model of the water, whose errors aren't in that spread.", "in_another_continuum": {"ωB97M-V in C-PCM": 18.2}}], "free_energy's_parts_kJ_per_mol": {"ωB97M-V energy in a vacuum": -870.2, "ωB97M-V SMD solvation": 803.3, "B3LYP-D4 nuclear motion, with spin and symmetry": -9.8, "total with no outer waters": -76.7, "ωB97M-V change to the model with outer waters": 34.2, "total with 12 outer waters": -42.5}, "species": [{"species": "[Mn(H₂O)₆]²⁺", "spin": "sextet", "spins_tried": ["sextet"], "ωB97M-V_⟨S²⟩": 8.752, "coordination_number": 6, "shape": "octahedral", "bonds_to_the_centre": [{"donor": "H₂O", "B3LYP-D4_lengths_Å": [2.21, 2.212, 2.213, 2.213, 2.215, 2.215], "ωB97M-V_bond_orders": [0.15, 0.15, 0.15, 0.15, 0.15, 0.15]}], "ωB97M-V_charges_e": {"Mn": 1.48, "H₂O, on average": 0.09}, "ωB97M-V_spin_on_the_centre": 4.81, "most_positive_proton": {"on": "O", "ωB97M-V_charge_e": 0.435, "B3LYP-D4_bond_length_Å": 0.971}, "ωB97M-V_levels_eV": {"highest filled": -10.016, "lowest empty": 0.285}, "ωB97M-V_dipole_D": 3.4, "ωB97M-V_SMD_solvation_energy_kJ_per_mol": -900.8, "B3LYP-D4_zero_point_energy_kJ_per_mol": 376.2, "symmetry_number": 24, "searched": {"relaxations by the learned potential": 264, "constitutions ranked by DFT": 10, "forms that DFT began to relax": 6}, "other_forms": [{"form": "[Mn(H₂O)₇]²⁺", "spin": "sextet", "shape": "capped trigonal prismatic", "donors": {"H₂O": 7}, "free_energy_above_it_with_no_outer_waters_kJ_per_mol": {"ωB97M-V": 15.7, "PBE0-D3(BJ)": 20.6, "r²SCAN-D4": 13.2, "LC-ωPBE-D3(BJ)": 22.6}}, {"form": "[Mn(H₂O)₅]²⁺", "spin": "sextet", "shape": "trigonal bipyramidal", "donors": {"H₂O": 5}, "free_energy_above_it_with_no_outer_waters_kJ_per_mol": {"ωB97M-V": 18.7, "PBE0-D3(BJ)": 15.2, "r²SCAN-D4": 19.7, "LC-ωPBE-D3(BJ)": 13.6}}], "forms_compared_with_outer_waters": {"about": "Each is from its own search, and as DFT left it. Their free energies are by ωB97M-V and the learned potential's vibrations, and are unsure by about 10 kJ/mol. ", "forms": [{"form": "[Mn(H₂O)₆]²⁺", "spin": "sextet", "shape": "octahedral", "donors": {"H₂O": 6}, "free_energy_kJ_per_mol": 0}, {"form": "[Mn(H₂O)₇]²⁺", "spin": "sextet", "shape": "capped trigonal prismatic", "donors": {"H₂O": 7}, "free_energy_kJ_per_mol": 14}]}, "its_clusters_with_outer_waters": [{"hydrogen_bonds_given_to_the_outer_waters": 12, "hydrogen_bonds_taken_from_them": 3, "ωB97M-V_charge_on_them_e": 0.6, "B3LYP-D4_bonds_to_the_centre_Å": {"H₂O": [2.188, 2.193, 2.224, 2.242, 2.256, 2.274]}, "ωB97M-V_chemical_potential_less_that_with_no_outer_waters_kJ_per_mol": -12.7}, {"hydrogen_bonds_given_to_the_outer_waters": 12, "hydrogen_bonds_taken_from_them": 4, "ωB97M-V_charge_on_them_e": 0.56, "B3LYP-D4_bonds_to_the_centre_Å": {"H₂O": [2.191, 2.219, 2.229, 2.239, 2.254, 2.256]}, "ωB97M-V_chemical_potential_less_that_with_no_outer_waters_kJ_per_mol": -19.8}]}, {"species": "C₅H₇O₂⁻", "spin": "singlet", "ωB97M-V_most_negative_donor's_charge_e": -0.73, "ωB97M-V_levels_eV": {"highest filled": -7.917, "lowest empty": 1.159}, "ωB97M-V_dipole_D": 3.38, "ωB97M-V_SMD_solvation_energy_kJ_per_mol": -252.1, "B3LYP-D4_zero_point_energy_kJ_per_mol": 285.4, "symmetry_number": 1, "searched": {"relaxations by the learned potential": 176, "constitutions ranked by DFT": 1, "forms that DFT began to relax": 3}, "its_clusters_with_outer_waters": [{"hydrogen_bonds_given_to_the_outer_waters": 0, "hydrogen_bonds_taken_from_them": 6, "ωB97M-V_charge_on_them_e": -0.41, "ωB97M-V_chemical_potential_less_that_with_no_outer_waters_kJ_per_mol": -14.3}, {"hydrogen_bonds_given_to_the_outer_waters": 0, "hydrogen_bonds_taken_from_them": 5, "ωB97M-V_charge_on_them_e": -0.37, "ωB97M-V_chemical_potential_less_that_with_no_outer_waters_kJ_per_mol": -11.1}, {"hydrogen_bonds_given_to_the_outer_waters": 0, "hydrogen_bonds_taken_from_them": 5, "ωB97M-V_charge_on_them_e": -0.37, "ωB97M-V_chemical_potential_less_that_with_no_outer_waters_kJ_per_mol": -7.1}]}, {"species": "[Mn(C₅H₇O₂)(H₂O)₄]⁺", "spin": "sextet", "spins_tried": ["sextet"], "ωB97M-V_⟨S²⟩": 8.752, "coordination_number": 6, "shape": "octahedral", "opposite_each_other": ["H₂O and H₂O", "H₂O and carbonyl O of C₅H₇O₂", "H₂O and carbonyl O of C₅H₇O₂"], "bonds_to_the_centre": [{"donor": "carbonyl O of C₅H₇O₂", "B3LYP-D4_lengths_Å": [2.104, 2.107], "ωB97M-V_bond_orders": [0.21, 0.2]}, {"donor": "H₂O", "B3LYP-D4_lengths_Å": [2.237, 2.248, 2.258, 2.267], "ωB97M-V_bond_orders": [0.14, 0.14, 0.14, 0.13]}], "ωB97M-V_charges_e": {"Mn": 1.44, "C₅H₇O₂": -0.75, "H₂O, on average": 0.08}, "ωB97M-V_spin_on_the_centre": 4.79, "most_positive_proton": {"on": "O", "ωB97M-V_charge_e": 0.432, "B3LYP-D4_bond_length_Å": 0.971}, "ωB97M-V_levels_eV": {"highest filled": -8.672, "lowest empty": 0.48}, "ωB97M-V_dipole_D": 8.78, "ωB97M-V_SMD_solvation_energy_kJ_per_mol": -288.0, "B3LYP-D4_zero_point_energy_kJ_per_mol": 540.8, "symmetry_number": 2, "searched": {"relaxations by the learned potential": 220, "constitutions ranked by DFT": 22, "forms that DFT began to relax": 9}, "other_forms": [{"form": "[Mn(C₅H₇O₂)(H₂O)₃]⁺", "spin": "sextet", "shape": "trigonal bipyramidal", "donors": {"carbonyl O of C₅H₇O₂": 2, "H₂O": 3}, "free_energy_above_it_with_no_outer_waters_kJ_per_mol": {"ωB97M-V": 11.9, "PBE0-D3(BJ)": 7.7, "r²SCAN-D4": 11.6, "LC-ωPBE-D3(BJ)": 6.5}}], "B3LYP-D4_harmonic_wavenumbers_cm⁻¹": "13 29 49 53 63 71 86 89 92 94 105 106 113 118 123 137 168 190 192 217 250 267 270 288 313 326 328 358 412 415 459 467 470 486 550 574 664 673 807 949 952 1025 1026 1035 1036 1220 1281 1355 1358 1384 1424 1425 1431 1447 1548 1570 1571 1572 1582 1598 3032 3032 3106 3106 3152 3153 3213 3754 3757 3757 3758 3829 3833 3833 3834", "B3LYP-D4_atoms_Å": "Mn 0.000 0.000 0.000; C 0.477 3.198 3.019; C -0.200 2.317 1.999; O 0.533 1.422 1.455; C -1.566 2.527 1.715; C -2.354 1.800 0.798; C -3.808 2.167 0.633; O -1.934 0.832 0.077; H 0.886 2.567 3.826; H -0.199 3.946 3.451; H 1.332 3.708 2.546; H -2.062 3.330 2.260; H -4.108 3.010 1.269; H -4.431 1.290 0.872; H -4.000 2.420 -0.423; O -0.790 -1.511 -1.466; O 0.685 1.280 -1.742; O -0.318 -1.538 1.622; O 2.046 -0.884 -0.183; H -0.183 -1.800 -2.165; H -1.609 -1.263 -1.925; H 1.390 1.910 -1.522; H -0.019 1.820 -2.137; H -0.807 -1.211 2.395; H -0.777 -2.352 1.358; H 2.446 -0.896 -1.067; H 2.170 -1.781 0.169", "its_clusters_with_outer_waters": [{"hydrogen_bonds_given_to_the_outer_waters": 8, "hydrogen_bonds_taken_from_them": 4, "ωB97M-V_charge_on_them_e": 0.23, "B3LYP-D4_bonds_to_the_centre_Å": {"carbonyl O of C₅H₇O₂": [2.137, 2.139], "H₂O": [2.221, 2.243, 2.256, 2.27]}, "ωB97M-V_chemical_potential_less_that_with_no_outer_waters_kJ_per_mol": -11.0}], "the_first_cluster's_B3LYP-D4_atoms_Å": "Mn 0.000 0.000 0.000; C 0.444 3.581 2.630; C -0.246 2.531 1.797; O 0.508 1.634 1.280; C -1.643 2.602 1.629; C -2.442 1.736 0.858; C -3.931 1.962 0.800; O -1.997 0.744 0.183; H 1.082 3.092 3.382; H -0.264 4.256 3.127; H 1.107 4.173 1.979; H -2.157 3.413 2.143; H -4.247 2.845 1.369; H -4.445 1.071 1.197; H -4.242 2.070 -0.251; O -0.649 -1.637 -1.432; O 0.453 1.207 -1.835; O -0.425 -1.410 1.709; O 2.072 -0.797 0.034; H -0.312 -1.565 -2.360; H -1.628 -1.585 -1.484; H 0.690 2.162 -1.701; H -0.231 1.162 -2.546; H 0.300 -2.076 1.739; H -1.239 -1.945 1.565; H 2.447 -0.808 -0.874; H 2.071 -1.726 0.370; O 1.339 3.707 -1.307; H 1.807 4.123 -2.046; H 2.047 3.369 -0.705; O -3.402 -1.277 -0.907; H -3.279 -1.987 -0.240; H -3.026 -0.466 -0.481; O 1.615 -3.208 1.188; H 1.027 -3.758 0.625; H 2.199 -3.818 1.695; O 0.350 -1.396 -3.986; H -0.120 -0.545 -4.137; H 1.254 -1.143 -3.699; O 2.984 2.451 0.514; H 3.408 1.691 0.086; H 2.149 2.085 0.900; O -3.328 -1.005 -3.668; H -3.440 -1.148 -2.702; H -2.843 -1.805 -3.977; O -0.415 -4.168 -0.427; H -0.439 -3.307 -0.914; H -0.421 -4.862 -1.103; O -2.531 -3.115 1.008; H -3.003 -3.673 1.645; H -1.896 -3.707 0.542; O -1.739 -3.172 -4.481; H -1.776 -3.884 -3.825; H -0.892 -2.710 -4.306; O -1.324 0.807 -3.874; H -1.537 1.470 -4.546; H -2.121 0.213 -3.799; O 3.314 -4.813 2.657; H 2.865 -5.533 3.128; H 3.978 -5.260 2.108; O 2.555 -0.330 -2.654; H 3.323 0.125 -3.031; H 1.894 0.374 -2.441"}], "run_times": ["a search by a learned potential (OrbMol-v2, with a cheap continuum), with single points by B3LYP-D4 in C-PCM water in PySCF, 3 runs (3 to 22 atoms): 18 to 195 s each on 8 vCPUs (AMD EPYC).", "relaxation of the likeliest forms by B3LYP-D4 in C-PCM water, in PySCF, 2 runs (19 to 22 atoms): 229 to 803 s each on 8 vCPUs (AMD EPYC).", "a search by a learned potential (OrbMol-v2, with a cheap continuum), with single points and forces by B3LYP-D4 in C-PCM water in PySCF (22 atoms): 303 s on 8 vCPUs (AMD EPYC).", "relaxation of the likeliest forms by B3LYP-D4 in C-PCM water, in PySCF, 2 runs (3 to 14 atoms): 17 to 129 s each on 4 vCPUs (AMD EPYC).", "vibrations by B3LYP-D4 in C-PCM water, in PySCF, 2 runs (3 to 14 atoms): 5 to 218 s each on 4 vCPUs (AMD EPYC).", "def2-TZVPD single points in PySCF, in four functionals in SMD water, and in ωB97M-V also in C-PCM and a vacuum, 11 runs (3 to 27 atoms): 11 to 1,359 s each on 4 vCPUs (AMD EPYC, Intel Xeon).", "vibrations by B3LYP-D4 in C-PCM water, in PySCF, 5 runs (16 to 27 atoms): 174 to 1,211 s each on 16 vCPUs (AMD EPYC, Intel Xeon).", "a search of outer waters by a learned potential (OrbMol-v2, with a cheap continuum), 8 runs (50 to 63 atoms): 606 to 1,579 s each on 32 vCPUs (AMD EPYC, Intel Xeon).", "relaxation with outer waters by B3LYP-D4 in C-PCM water, in PySCF, 7 runs (50 to 58 atoms): 524 to 1,452 s each on 16 vCPUs (AMD EPYC, Intel Xeon).", "def2-TZVPD single points in PySCF, in three functionals in SMD water, 5 runs (50 to 55 atoms): 1,127 to 1,376 s each on 16 vCPUs (AMD EPYC, Intel Xeon).", "def2-TZVPD single points in PySCF, in three functionals in SMD water, 3 runs (58 to 63 atoms): 956 to 1,414 s each on 32 vCPUs (AMD EPYC, Intel Xeon).", "vibrations with outer waters by B3LYP-D4 in C-PCM water, in PySCF, 17 runs (50 to 63 atoms): 952 to 2,998 s each on 32 vCPUs (AMD EPYC, Intel Xeon).", "a search by a learned potential (OrbMol-v2, with a cheap continuum), with single points and forces by B3LYP-D4 in C-PCM water in PySCF (30 atoms): 694 s on 16 vCPUs (AMD EPYC).", "relaxation of the likeliest forms by B3LYP-D4 in C-PCM water, in PySCF (30 atoms): 1,295 s on 16 vCPUs (AMD EPYC).", "relaxation with outer waters by B3LYP-D4 in C-PCM water, in PySCF (63 atoms): 980 s on 32 vCPUs (AMD EPYC)."]}